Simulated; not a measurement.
{"material": "amorphous SiO₂/largely crystalline HfO₂ with an oxide layer of 50% P and 50% U", "family": "dipole layers between amorphous silica and largely crystalline hafnia", "design": {"dopant": "U", "codopant": "P", "share": 50}, "added_cations_1e14_per_cm2": {"P": 3.63, "U": 3.63}, "method": "Learned potentials made this structure. NEP89 quenched the two films, and PET-MAD relaxed them, and then, with every mass set to 25 u, melted the middle of the stack at 5000 K, held it at 3200 K for 4.5 ps, cooled it to 1400 K in 9 ps and then to 100 K, and relaxed it. r²SCAN at 500 eV (PAW, Γ point, dipole correction) then relaxed it for up to 12 steps, towards 0.12 eV/Å. Atoms tagged 0 stayed where the potentials put them, and those tagged 2 moved as one body. The undoped stacks' and crystalline oxides' values were calculated beforehand in the DFT code, with the same PAW files. A threshold shift is the vacuum step of a blank, which is the same stack with a layer of HfO₂, less this stack's. In trials with P alone, no chain of bonds joined the silica to the hafnia in 3 of 16 cells. The shift of such a cell is that of two separate faces with the oxide between them, and not of a bonded gate stack.", "check_against_measurements": "This method missed its check: for six elements, differences between mean shifts were 0.32 V off, where 0.25 was allowed and predicting no change gives 0.44. That supports a large change's direction, and not its size. The other quantities are unchecked. No measured shift was compared for P. No measured shift was compared for U.", "limits": "There is no silicon channel, gate metal or fixed charge, and the layer was put at the interface by hand. The potentials have no explicit long-range electrostatics. PET-MAD's energies favour large dipoles more than r²SCAN's do, so it probably exaggerates differences between layers. The slab's free faces can set its gap. The melt's height is fixed by an assumed volume for each oxide, which the added thickness mostly repeats.", "note": "This is one small glass. Its step scatters from glass to glass by 0.6 to 1.2 V, depending on the layer, so only the mean of many is a prediction. A state's shares are as the DFT code divides it among the atoms, and another division would give other shares.", "zero_of_the_shifts": "The blank only adds HfO₂ to HfO₂, which should shift nothing, yet its vacuum step lies 0.26 ± 0.05 V from that of the stack with no layer, for an unknown cause. So the zero of these shifts is unsure by about that much, and those from the blank were mostly more negative than the measured ones.", "threshold_shift_of_all_cells_V": {"mean": -0.467, "standard_error": 0.073, "cells": 119, "mean_from_the_stack_with_no_layer": -0.19}, "r2SCAN": {"vacuum_step_hafnia_less_silica_eV": -0.222, "slab_gap_eV": 1.036, "highest_filled_state_shares": {"O": 0.95, "Si": 0.0, "Hf": 0.05, "P": 0.0, "U": 0.0}, "lowest_empty_state_shares": {"O": 0.11, "Si": 0.0, "Hf": 0.01, "P": 0.0, "U": 0.89}, "threshold_shift_V": -1.453, "largest_force_left_eV_per_angstrom": 0.401, "dopants": {"P": {"effective_coordination_number": 3.95, "oxygen_bond_angstrom": 1.534, "share_of_its_oxygens_on_Si": 0.12, "share_of_its_oxygens_on_Hf": 0.62}, "U": {"effective_coordination_number": 3.12, "oxygen_bond_angstrom": 1.899, "share_of_its_oxygens_on_Si": 0.08, "share_of_its_oxygens_on_Hf": 0.25}}, "Si_O_Si_bridges": 46, "oxygens_on_one_Si": 4, "O_O_bonds": 0}, "structure_from_the_learned_potentials": {"cell_angstrom": [10.5, 10.5, 31.0], "elements": "O O O Si O O O Si Si Si O O O O Si O O O O O O O O O O Si Si O O O Si Si O Si O O Si O O O Si Si Si O Si O O Si O O O O O O O O Si O Si O O Si Si O Si O Si Si O Si O O O Hf O O Hf O O Hf O O O Hf O O Hf Hf Hf O O Hf Hf O O O Hf Hf O O O O O O O Hf O Hf Hf Hf O O O O O O O Hf O O Hf O O Hf O Hf O O O Hf Hf O Hf O O O O O O O O Hf Hf O O O O O O O O O O O O P U O P O O O P O O U O P O O U U O O", "tags": "100111011010110110000010100110101110001000001010011100100010110000110111221221111112122221112211212222122111121212221111221121111111212112222121111111111111111111111111111111", "positions_angstrom": [[9.475, 9.64, 11.892], [8.244, 7.063, 5.359], [1.873, 1.411, 7.178], [2.852, 4.401, 12.046], [9.337, 7.756, 13.83], [2.439, 6.476, 10.359], [1.326, 9.439, 7.447], [7.134, 6.392, 10.954], [9.91, 2.592, 9.838], [7.905, 9.722, 8.654], [5.798, 2.857, 13.079], [9.821, 8.393, 6.637], [8.407, 7.242, 11.403], [2.306, 2.998, 12.758], [4.308, 3.884, 6.568], [2.461, 0.587, 11.943], [5.486, 3.433, 10.486], [9.495, 9.501, 8.984], [7.973, 9.884, 5.444], [5.726, 4.216, 5.844], [7.394, 2.097, 5.711], [3.8, 10.243, 7.672], [0.068, 1.353, 12.792], [7.485, 3.846, 7.761], [7.356, 5.885, 9.447], [7.238, 3.66, 6.148], [0.405, 1.994, 6.928], [0.842, 2.47, 10.623], [6.88, 5.133, 11.939], [1.698, 5.361, 7.914], [6.052, 9.03, 11.085], [2.68, 9.256, 8.295], [2.961, 3.982, 10.465], [3.056, 9.715, 11.305], [8.962, 1.56, 10.707], [7.784, 0.582, 7.774], [1.443, 4.853, 6.384], [3.001, 4.612, 5.873], [1.965, 5.639, 12.614], [8.394, 4.509, 5.369], [8.338, 4.94, 8.619], [3.43, 1.327, 7.568], [1.965, 6.646, 8.853], [0.536, 7.417, 8.91], [9.492, 8.054, 12.266], [4.382, 4.26, 8.171], [9.273, 4.092, 9.701], [0.031, 8.687, 8.04], [7.431, 8.528, 7.616], [2.369, 9.623, 9.847], [4.66, 9.82, 11.127], [7.919, 0.87, 13.043], [0.649, 3.451, 6.291], [0.347, 5.81, 5.58], [6.994, 9.724, 9.973], [4.195, 2.248, 6.48], [9.213, 5.822, 5.896], [9.158, 5.789, 7.522], [5.692, 4.034, 12.002], [9.852, 1.128, 6.047], [2.769, 8.362, 12.172], [1.412, 1.831, 12.01], [8.248, 0.815, 6.22], [3.086, 7.684, 8.235], [8.273, 8.459, 6.201], [10.147, 2.132, 8.323], [1.9, 7.038, 11.778], [4.167, 3.405, 9.536], [3.798, 1.894, 9.04], [9.25, 0.716, 12.078], [0.392, 7.497, 11.743], [5.877, 7.44, 10.897], [9.1, 1.115, 23.365], [5.176, 9.952, 24.066], [2.242, 5.277, 17.604], [3.903, 2.809, 25.263], [5.376, 6.273, 23.753], [4.838, 5.954, 21.658], [2.738, 9.467, 21.174], [2.003, 4.633, 21.73], [4.847, 0.237, 19.519], [10.021, 8.21, 19.754], [9.518, 3.248, 15.835], [2.796, 7.835, 25.01], [9.009, 2.272, 20.346], [1.008, 4.485, 23.57], [5.27, 2.739, 23.723], [7.73, 1.073, 24.901], [0.338, 6.482, 23.553], [0.675, 2.914, 18.362], [10.361, 0.007, 21.254], [6.927, 1.903, 20.366], [2.556, 4.488, 24.873], [3.357, 9.79, 25.458], [8.872, 3.922, 23.032], [6.989, 7.303, 22.668], [10.438, 2.684, 23.83], [3.869, 0.572, 21.282], [5.975, 8.221, 24.555], [6.824, 6.06, 25.25], [3.762, 4.392, 23.228], [6.29, 4.458, 23.346], [8.262, 0.452, 17.576], [8.69, 9.594, 24.864], [1.102, 8.43, 24.1], [0.594, 1.612, 20.245], [0.456, 3.129, 21.653], [5.992, 5.624, 20.083], [9.168, 4.305, 20.967], [7.951, 7.694, 24.425], [8.832, 6.002, 16.649], [9.099, 2.742, 25.383], [7.48, 9.761, 14.895], [1.425, 2.818, 25.435], [1.526, 6.244, 25.314], [1.08, 0.826, 23.895], [0.437, 0.32, 18.645], [6.841, 8.524, 20.997], [9.446, 8.032, 22.941], [7.108, 3.965, 20.537], [10.187, 9.923, 23.302], [3.83, 7.862, 23.352], [5.337, 9.508, 21.974], [10.217, 7.521, 15.563], [6.114, 0.13, 25.641], [7.348, 9.236, 16.937], [7.638, 10.458, 20.642], [2.471, 1.794, 20.748], [7.87, 6.476, 20.468], [3.58, 7.715, 21.246], [9.274, 9.943, 19.384], [6.066, 1.959, 18.4], [7.862, 4.386, 24.748], [2.16, 6.512, 22.234], [6.393, 1.011, 23.336], [0.014, 5.623, 21.656], [7.565, 8.64, 18.894], [6.624, 2.825, 25.231], [9.254, 6.118, 24.761], [3.78, 1.013, 23.387], [3.981, 6.101, 25.272], [8.961, 6.881, 18.817], [2.655, 1.209, 25.034], [5.316, 2.176, 21.481], [2.538, 4.35, 19.864], [0.581, 5.641, 15.728], [1.028, 8.91, 15.522], [6.797, 4.641, 16.02], [6.839, 9.164, 12.534], [9.277, 8.427, 17.09], [3.236, 0.548, 14.909], [2.786, 6.803, 19.539], [3.764, 3.517, 15.196], [7.006, 5.944, 18.181], [3.734, 1.403, 17.493], [3.042, 5.444, 18.89], [0.357, 4.225, 17.065], [8.422, 3.373, 18.119], [7.248, 5.938, 16.654], [0.957, 1.416, 16.026], [9.957, 5.17, 19.067], [6.468, 1.859, 15.505], [4.976, 0.816, 18.113], [6.756, 7.287, 16.119], [5.361, 7.702, 20.028], [4.374, 1.99, 14.447], [5.584, 10.242, 17.203], [6.929, 10.29, 13.606], [4.536, 5.172, 18.694], [2.701, 9.257, 17.641], [7.697, 2.537, 16.72], [1.802, 0.018, 16.775], [5.509, 0.297, 13.682], [4.344, 4.824, 12.459]]}, "structure_after_r2SCAN": {"cell_angstrom": [10.5, 10.5, 31.0], "elements": "O O O Si O O O Si Si Si O O O O Si O O O O O O O O O O Si Si O O O Si Si O Si O O Si O O O Si Si Si O Si O O Si O O O O O O O O Si O Si O O Si Si O Si O Si Si O Si O O O Hf O O Hf O O Hf O O O Hf O O Hf Hf Hf O O Hf Hf O O O Hf Hf O O O O O O O Hf O Hf Hf Hf O O O O O O O Hf O O Hf O O Hf O Hf O O O Hf Hf O Hf O O O O O O O O Hf Hf O O O O O O O O O O O O P U O P O O O P O O U O P O O U U O O", "tags": "100111011010110110000010100110101110001000001010011100100010110000110111221221111112122221112211212222122111121212221111221121111111212112222121111111111111111111111111111111", "positions_angstrom": [[9.479, 9.736, 11.863], [8.244, 7.063, 5.359], [1.873, 1.411, 7.178], [2.874, 4.434, 12.03], [9.407, 7.983, 13.864], [2.425, 6.485, 10.362], [1.326, 9.439, 7.447], [7.169, 6.444, 10.986], [9.937, 2.623, 9.836], [7.905, 9.722, 8.654], [5.746, 2.888, 13.031], [9.821, 8.393, 6.637], [8.422, 7.301, 11.483], [2.36, 3.028, 12.776], [4.308, 3.884, 6.568], [2.419, 0.594, 11.922], [5.504, 3.473, 10.457], [9.495, 9.501, 8.984], [7.973, 9.884, 5.444], [5.726, 4.216, 5.844], [7.394, 2.097, 5.711], [3.8, 10.243, 7.672], [0.07, 1.441, 12.814], [7.485, 3.846, 7.761], [7.411, 5.932, 9.472], [7.238, 3.66, 6.148], [0.405, 1.994, 6.928], [0.859, 2.52, 10.639], [6.903, 5.16, 11.933], [1.698, 5.361, 7.914], [6.083, 9.104, 11.163], [2.68, 9.256, 8.295], [2.968, 3.983, 10.458], [3.066, 9.738, 11.317], [8.976, 1.619, 10.699], [7.784, 0.582, 7.774], [1.443, 4.853, 6.384], [3.001, 4.612, 5.873], [1.955, 5.65, 12.601], [8.394, 4.509, 5.369], [8.338, 4.94, 8.619], [3.43, 1.327, 7.568], [1.965, 6.646, 8.853], [0.536, 7.417, 8.91], [9.52, 8.162, 12.283], [4.382, 4.26, 8.171], [9.302, 4.119, 9.679], [0.031, 8.687, 8.04], [7.431, 8.528, 7.616], [2.395, 9.62, 9.848], [4.673, 9.873, 11.174], [7.911, 1.012, 13.009], [0.649, 3.451, 6.291], [0.347, 5.81, 5.58], [7.015, 9.736, 9.994], [4.195, 2.248, 6.48], [9.213, 5.822, 5.896], [9.158, 5.789, 7.522], [5.699, 4.076, 11.978], [9.852, 1.128, 6.047], [2.789, 8.373, 12.173], [1.429, 1.872, 12.029], [8.248, 0.815, 6.22], [3.086, 7.684, 8.235], [8.273, 8.459, 6.201], [10.147, 2.132, 8.323], [1.9, 7.061, 11.783], [4.175, 3.404, 9.538], [3.798, 1.894, 9.04], [9.253, 0.808, 12.086], [0.405, 7.568, 11.743], [5.923, 7.506, 10.968], [9.104, 1.963, 23.499], [5.18, 10.8, 24.2], [2.318, 5.721, 17.844], [3.907, 3.657, 25.398], [5.38, 7.12, 23.887], [4.87, 6.764, 21.82], [2.738, 10.172, 21.284], [1.909, 5.534, 21.792], [4.448, 1.009, 19.466], [10.148, 8.876, 19.805], [9.585, 3.803, 16.003], [2.8, 8.683, 25.144], [8.984, 3.076, 20.545], [1.012, 5.333, 23.704], [5.274, 3.587, 23.857], [7.734, 1.92, 25.036], [0.342, 7.329, 23.687], [0.662, 3.534, 18.5], [10.278, 0.75, 21.342], [6.939, 2.663, 20.446], [2.56, 5.336, 25.007], [3.361, 10.638, 25.592], [8.871, 4.774, 23.173], [6.989, 8.152, 22.764], [10.442, 3.531, 23.964], [3.827, 1.32, 21.399], [5.979, 9.068, 24.689], [6.828, 6.908, 25.385], [3.766, 5.24, 23.362], [6.294, 5.306, 23.48], [8.322, 1.036, 17.613], [8.694, 10.441, 24.998], [1.106, 9.278, 24.234], [0.514, 2.405, 20.386], [0.434, 3.964, 21.776], [6.025, 6.371, 20.271], [9.105, 5.102, 21.179], [7.955, 8.542, 24.559], [8.871, 6.514, 16.774], [9.103, 3.59, 25.517], [7.624, 10.029, 14.962], [1.429, 3.666, 25.57], [1.53, 7.091, 25.448], [1.084, 1.674, 24.029], [0.448, 1.023, 18.753], [6.778, 9.341, 21.132], [9.436, 8.886, 23.07], [7.06, 4.689, 20.701], [10.191, 10.77, 23.436], [3.834, 8.71, 23.486], [5.33, 10.344, 22.082], [10.197, 8.094, 15.651], [6.118, 0.977, 25.775], [7.392, 9.794, 17.065], [7.594, 11.214, 20.647], [2.302, 2.406, 21.073], [7.985, 7.065, 20.632], [3.547, 8.433, 21.417], [9.35, 10.6, 19.536], [6.077, 2.516, 18.455], [7.866, 5.234, 24.883], [2.144, 7.357, 22.502], [6.397, 1.859, 23.471], [0.016, 6.46, 21.73], [7.645, 9.265, 19.053], [6.628, 3.672, 25.366], [9.258, 6.966, 24.895], [3.784, 1.861, 23.522], [3.985, 6.948, 25.406], [9.02, 7.55, 18.973], [2.659, 2.056, 25.168], [5.303, 2.856, 21.493], [2.669, 4.712, 20.097], [0.698, 6.363, 15.993], [0.919, 9.565, 15.59], [6.811, 5.181, 16.228], [6.824, 9.314, 12.631], [9.273, 8.95, 17.202], [3.249, 0.788, 14.877], [2.676, 7.106, 19.958], [4.185, 3.939, 15.084], [7.071, 6.541, 18.365], [3.904, 1.987, 17.192], [3.088, 5.842, 19.151], [0.316, 4.908, 17.275], [8.425, 3.945, 18.234], [7.286, 6.484, 16.84], [1.161, 2.071, 16.088], [10.06, 5.824, 19.14], [6.613, 2.29, 15.57], [4.973, 1.416, 18.121], [6.794, 7.816, 16.285], [5.349, 8.458, 20.137], [4.387, 2.237, 14.629], [5.629, 10.734, 17.405], [6.954, 10.47, 13.689], [4.589, 5.783, 18.925], [2.602, 9.785, 17.74], [7.739, 3.093, 16.802], [1.786, 0.591, 16.88], [5.553, 0.458, 13.91], [4.36, 4.91, 12.387]]}, "run_times": ["melt and quench of 2 cells with the learned potential PET-MAD, 64 runs (174 atoms): 2,369 to 5,615 s each on 4 vCPUs (AMD EPYC, Intel Xeon).", "r²SCAN relaxation, 128 runs (174 atoms): 483 to 8,116 s each on 16 vCPUs (AMD EPYC, Intel Xeon).", "HSE06 single point, 4 runs (174 atoms): 619 to 844 s each on 16 vCPUs (AMD EPYC)."]}